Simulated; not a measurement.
{"formula": "Mg2HfSnO6", "space_group": "R3", "property": "relaxed structure and formation energy", "method": {"name": "r²SCAN", "program": "dft", "known_error": "On oxides and halides in our tests, it missed measured formation enthalpies by 0.07 eV per atom and volumes by 1% on average. Its competing phases and elements may have used any of our builds. Put on one zero, their energies agreed within 0.13 meV per atom in nine of ten, but about one magnetic run in fifty ended in another state."}, "notes": ["A learned potential took the relaxation's first steps, and DFT finished it. No distortion of lower symmetry was looked for, except any that an order of spins or orbitals brings, so the crystal may be unstable against one.", "The values with spin–orbit coupling rest on a further run, with no atom moved. All the others leave it out.", "The hull is built from a list of measured and predicted phases of these elements, in the same method. Most of those were relaxed by a learned potential and then loosely by DFT, which in a few left the potential's cell as it was.", "In our tests the cohesive energies of 22 transition metals missed by 0.4 eV per atom on average, and a compound carries its elements' errors in proportion.", "A label such as Mg1 counts that element's sites, in the structure's order.", "The formation energy is relative to hcp Mg, hcp Hf, grey Sn and O₂ molecules.", "Our list of phases has no other structure of this formula, so none was compared.", "The gap in r²SCAN is typically 20 to 30% too narrow, by our tests."], "structure": {"cell": {"a": 5.249, "c": 14.147}, "sites": [["Mg", "3a", 0, 0, 0], ["Mg", "3a", 0, 0, 0.4973], ["Hf", "3a", 0, 0, 0.2094], ["Sn", "3a", 0, 0, 0.707], ["O", "9b", 0.0354, 0.6727, 0.2735], ["O", "9b", 0.0352, 0.3607, 0.7728]], "relaxed_in": "r²SCAN", "before_relaxation": {"source": "a calculated one from the Alexandria database", "space_group": "R3", "cell": {"a": 5.302, "c": 14.29}, "sites": [["Mg", "3a", 0, 0, 0], ["Mg", "3a", 0, 0, 0.498], ["Hf", "3a", 0, 0, 0.2096], ["Sn", "3a", 0, 0, 0.7079], ["O", "9b", 0.0354, 0.6752, 0.2739], ["O", "9b", 0.0367, 0.3621, 0.7739]]}}, "values": {"formation_energy_eV_per_atom": -2.872, "energy_above_hull_meV_per_atom": 26, "cohesive_energy_eV_per_atom": 5.88, "band_gap_eV": 4.67, "gap_is_direct": false, "least_direct_gap_eV": 4.74, "density_g_per_cm3": 6.52, "volume_Å3_per_atom": 11.25, "magnetic_order": "none", "formation_energy_with_spin_orbit_eV_per_atom": -2.869, "band_gap_with_spin_orbit_eV": 4.67, "least_direct_gap_with_spin_orbit_eV": 4.73, "dimensions_of_bonding": 3, "is_polar": true, "nearest_neighbours_Å": {"Hf–O": 2.03, "Sn–O": 2.03, "Mg–O": 2.04}, "neighbours": {"Mg1": "6 O (3 at 2.05 and 3 at 2.18 Å) [MgO₆ octahedron, angles 78 to 104°]", "Mg2": "6 O (3 at 2.04 and 3 at 2.21 Å) [MgO₆ octahedron, angles 76 to 105°]", "Hf": "6 O (3 at 2.03 and 3 at 2.16 Å) [HfO₆ octahedron, angles 79 to 102°]", "Sn": "6 O (3 at 2.03 and 3 at 2.12 Å) [SnO₆ octahedron, angles 80 to 101°]", "O1": "1 Hf at 2.03 Å, 2 Mg at 2.05 and 2.21 Å and 1 Sn at 2.12 Å", "O2": "1 Sn at 2.03 Å, 2 Mg at 2.04 and 2.18 Å and 1 Hf at 2.16 Å"}, "shortest_distances_of_other_pairs_Å": {"Mg–Hf": 2.96, "Mg–Sn": 2.97, "Mg–Mg": 3.82, "Hf–Sn": 3.82}, "lowest_mixture_of_other_formulas": [{"formula": "Mg2SnO4", "space_group": "P4_122", "share_of_atoms": 0.7, "formation_energy_eV_per_atom": -2.511, "structure_is_from": "Alexandria"}, {"formula": "HfO2", "space_group": "P2_1/c", "share_of_atoms": 0.3, "formation_energy_eV_per_atom": -3.802, "structure_is_from": "the Materials Project"}], "energy_above_that_mixture_meV_per_atom": 26}, "notes_on_the_results": {"notes": ["Through its 6 O, Mg1 shares a face with 1 Hf, edges with 3 Sn, and corners with 6 Mg (Mg–O–Mg 129 to 130°) and 3 Hf. Through its 6 O, Mg2 shares a face with 1 Sn, edges with 3 Hf, and corners with 6 Mg (Mg–O–Mg 129 to 130°) and 3 Sn. Through its 6 O, Hf shares a face with 1 Mg, edges with 3 Mg, and corners with 3 Mg and 6 Sn. Through its 6 O, Sn shares a face with 1 Mg, edges with 3 Mg, and corners with 3 Mg and 6 Hf.", "No moments survive from a start with parallel spins.", "The band gap is indirect, from a point near k = (0.25, 0.12, 0) to Γ. The least direct gap lies at Γ. Here k is in the reciprocal axes of the conventional cell."]}, "run_times": {"relaxation_and_ground_state": ["The learned potential PET-MAD, first guess at the structure, which DFT may not use (10 atoms): 17 s on 4 vCPUs (AMD EPYC).", "r²SCAN single point, 3 runs (10 atoms): from 6 s (4×4×4 k-mesh) to 15 s (7×7×7 k-mesh) on 4 vCPUs (AMD EPYC), summing to 31 s.", "r²SCAN relaxation (10 atoms, 98 k-points, 5 steps): 11 s on 4 vCPUs (AMD EPYC).", "r²SCAN single point with band energies, 2 runs (10 atoms, 98 k-points): 9 s (bands at 25 k-points) and 17 s (bands at 91 k-points) on 4 vCPUs (AMD EPYC).", "r²SCAN+SOC single point with band energies (10 atoms, 4×4×4 k-mesh, bands at 10 k-points): 16 s on 4 vCPUs (AMD EPYC).", "Together these used 6.7 vCPU-minutes."]}}